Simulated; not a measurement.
{"material": "amorphous SiO₂/largely crystalline HfO₂ with an oxide layer of 50% Mg and 50% Th", "family": "dipole layers between amorphous silica and largely crystalline hafnia", "design": {"dopant": "Th", "codopant": "Mg", "share": 50}, "added_cations_1e14_per_cm2": {"Mg": 3.63, "Th": 3.63}, "method": "Learned potentials made this structure. NEP89 quenched the two films, and PET-MAD relaxed them, and then, with every mass set to 25 u, melted the middle of the stack at 5000 K, held it at 3200 K for 4.5 ps, cooled it to 1400 K in 9 ps and then to 100 K, and relaxed it. r²SCAN at 500 eV (PAW, Γ point, dipole correction) then relaxed it for up to 12 steps, towards 0.12 eV/Å. Atoms tagged 0 stayed where the potentials put them, and those tagged 2 moved as one body. The undoped stacks' and crystalline oxides' values were calculated beforehand in the DFT code, with the same PAW files. A threshold shift is the vacuum step of a blank, which is the same stack with a layer of HfO₂, less this stack's.", "check_against_measurements": "This method missed its check: for six elements, differences between mean shifts were 0.32 V off, where 0.25 was allowed and predicting no change gives 0.44. That supports a large change's direction, and not its size. The other quantities are unchecked. No measured shift was compared for Th.", "limits": "There is no silicon channel, gate metal or fixed charge, and the layer was put at the interface by hand. The potentials have no explicit long-range electrostatics. PET-MAD's energies favour large dipoles more than r²SCAN's do, so it probably exaggerates differences between layers. The slab's free faces can set its gap. The melt's height is fixed by an assumed volume for each oxide, which the added thickness mostly repeats.", "note": "This is one small glass. Its step scatters from glass to glass by 0.6 to 1.2 V, depending on the layer, so only the mean of many is a prediction. A state's shares are as the DFT code divides it among the atoms, and another division would give other shares.", "zero_of_the_shifts": "The blank only adds HfO₂ to HfO₂, which should shift nothing, yet its vacuum step lies 0.26 ± 0.05 V from that of the stack with no layer, for an unknown cause. So the zero of these shifts is unsure by about that much, and those from the blank were mostly more negative than the measured ones.", "threshold_shift_of_all_cells_V": {"mean": -0.279, "standard_error": 0.066, "cells": 128, "mean_from_the_stack_with_no_layer": -0.014}, "r2SCAN": {"vacuum_step_hafnia_less_silica_eV": -1.247, "slab_gap_eV": 4.118, "highest_filled_state_shares": {"O": 0.92, "Si": 0.0, "Hf": 0.02, "Mg": 0.01, "Th": 0.05}, "lowest_empty_state_shares": {"O": 0.46, "Si": 0.01, "Hf": 0.25, "Mg": 0.02, "Th": 0.25}, "threshold_shift_V": -0.044, "largest_force_left_eV_per_angstrom": 0.584, "dopants": {"Mg": {"effective_coordination_number": 3.92, "oxygen_bond_angstrom": 2.009, "share_of_its_oxygens_on_Si": 0.38, "share_of_its_oxygens_on_Hf": 0.62}, "Th": {"effective_coordination_number": 5.4, "oxygen_bond_angstrom": 2.328, "share_of_its_oxygens_on_Si": 0.21, "share_of_its_oxygens_on_Hf": 0.74}}, "Si_O_Si_bridges": 43, "oxygens_on_one_Si": 9, "O_O_bonds": 0}, "structure_from_the_learned_potentials": {"cell_angstrom": [10.5, 10.5, 29.0], "elements": "O Si O Si O O O Si Si Si Si O O O O O O O Si O O O O O O O O Si Si O O O Si Si Si Si O O O O O Si O Si Si O O Si O O O Si Si Si O O Si O O O O O O O O O O Si Si O O Si O O O Hf Hf O O O O Hf Hf O O Hf O O O Hf Hf O Hf O O O O O O Hf Hf Hf O Hf Hf O O O O O O O O O Hf Hf Hf O O O O Hf Hf O O O Hf O O Hf O Hf Hf O Hf O O O O Hf O O O O Mg O O Th O Th Mg O O Th O O O Th O O Mg O Mg O", "tags": "00011100100010000111001100100010110000110000111000011111110011111011111012211122112222122111112111222211121111111112222122222211112121212212222211111111111111111111", "positions_angstrom": [[5.39, 8.342, 5.84], [2.246, 3.444, 5.924], [2.34, 6.485, 7.908], [3.585, 8.814, 11.014], [9.136, 5.189, 10.715], [7.854, 5.155, 15.868], [1.194, 2.421, 5.206], [0.856, 8.887, 6.422], [7.731, 4.618, 10.14], [4.861, 2.137, 6.538], [2.404, 6.354, 6.279], [0.125, 1.775, 7.531], [9.438, 9.887, 10.514], [1.341, 10.381, 5.985], [5.27, 7.155, 8.156], [6.27, 3.005, 6.55], [5.158, 4.375, 8.399], [3.215, 3.692, 9.968], [1.945, 1.023, 11.153], [7.799, 3.654, 13.63], [3.773, 2.955, 5.631], [7.704, 4.504, 8.434], [8.865, 1.142, 12.496], [7.966, 3.008, 11.08], [3.962, 6.274, 5.91], [1.108, 8.76, 8.02], [2.501, 8.041, 10.078], [6.443, 4.4, 7.403], [5.823, 9.786, 6.454], [7.312, 9.922, 5.865], [5.063, 8.574, 10.346], [1.628, 7.661, 5.684], [8.826, 2.78, 12.651], [6.67, 1.758, 11.075], [0.986, 2.712, 8.511], [5.941, 8.342, 9.011], [6.418, 5.698, 6.411], [5.719, 9.681, 8.082], [3.144, 10.413, 10.997], [0.795, 0.223, 12.032], [4.353, 1.982, 8.089], [0.433, 1.247, 6.028], [5.031, 0.62, 5.98], [8.786, 10.09, 6.417], [9.722, 10.306, 12.052], [3.062, 6.223, 14.974], [4.179, 0.908, 15.035], [1.553, 7.498, 8.921], [9.752, 8.802, 6.154], [9.444, 0.815, 5.566], [1.853, 4.984, 5.589], [2.686, 3.885, 11.523], [0.177, 5.127, 10.218], [7.702, 5.216, 14.212], [6.248, 1.476, 12.553], [2.394, 2.335, 12.025], [9.496, 7.713, 13.92], [8.8, 6.269, 13.576], [0.121, 3.906, 9.158], [8.699, 10.322, 8.033], [7.505, 8.432, 9.424], [6.196, 5.731, 13.885], [6.507, 5.342, 10.787], [0.39, 6.601, 9.584], [1.439, 1.644, 9.71], [2.088, 3.343, 7.523], [1.28, 4.749, 11.336], [8.191, 9.933, 9.506], [4.514, 3.148, 9.206], [7.188, 0.548, 10.138], [5.567, 2.588, 10.277], [5.295, 6.881, 6.554], [8.973, 8.093, 15.427], [7.762, 0.576, 23.79], [7.433, 9.326, 21.976], [5.029, 5.943, 19.661], [7.535, 0.666, 17.562], [1.812, 0.974, 16.665], [10.202, 0.58, 23.739], [4.905, 9.332, 21.78], [0.608, 7.762, 14.127], [1.804, 4.236, 18.248], [1.071, 4.075, 22.265], [2.511, 4.074, 23.792], [4.952, 7.58, 23.738], [8.907, 5.826, 23.365], [5.633, 4.048, 20.121], [7.761, 4.075, 23.794], [2.184, 2.325, 21.977], [9.9, 2.5, 19.668], [2.2, 7.476, 18.763], [6.492, 2.319, 18.318], [7.419, 3.934, 17.591], [6.322, 9.465, 18.086], [2.512, 0.574, 23.791], [2.178, 3.673, 16.246], [6.554, 0.25, 15.857], [0.834, 0.698, 19.986], [7.434, 2.327, 21.978], [3.656, 5.825, 23.366], [3.657, 9.324, 23.365], [6.321, 4.077, 22.266], [1.045, 9.245, 18.225], [2.347, 0.432, 18.598], [9.899, 9.422, 19.503], [2.184, 9.326, 21.977], [5.582, 7.894, 16.102], [3.679, 8.072, 12.424], [5.272, 3.41, 16.04], [0.879, 4.031, 20.119], [9.04, 9.721, 17.502], [3.622, 0.434, 20.104], [8.733, 4.15, 19.083], [3.666, 7.523, 20.073], [4.94, 2.098, 19.675], [1.07, 0.576, 22.266], [8.907, 2.326, 23.367], [10.202, 4.081, 23.735], [10.156, 2.333, 21.781], [6.12, 0.507, 20.185], [7.762, 7.575, 23.791], [1.071, 7.576, 22.263], [8.907, 9.325, 23.366], [2.511, 7.574, 23.789], [10.155, 9.335, 21.78], [10.155, 5.834, 21.78], [4.966, 9.304, 19.697], [3.468, 5.671, 18.281], [4.378, 0.824, 17.666], [4.628, 9.726, 16.275], [2.184, 5.824, 21.977], [3.673, 2.246, 16.39], [6.321, 7.576, 22.265], [0.356, 2.797, 17.934], [6.32, 0.575, 22.265], [6.168, 7.584, 20.082], [7.434, 5.825, 21.979], [10.202, 7.581, 23.736], [10.264, 0.601, 14.926], [3.656, 2.325, 23.367], [4.906, 2.331, 21.783], [4.951, 4.08, 23.738], [4.952, 0.577, 23.737], [4.905, 5.834, 21.782], [5.956, 1.472, 14.395], [6.309, 5.702, 17.979], [9.246, 9.0, 12.919], [0.63, 9.411, 15.875], [8.822, 0.799, 19.41], [7.623, 7.722, 17.27], [9.996, 5.988, 19.743], [3.525, 9.082, 18.102], [8.481, 2.38, 16.675], [4.775, 5.692, 15.803], [8.934, 7.658, 19.142], [3.728, 4.667, 12.407], [0.834, 7.696, 20.19], [0.12, 2.566, 15.56], [3.197, 2.716, 18.632], [0.852, 6.018, 18.156], [5.222, 5.8, 12.125], [2.837, 9.021, 15.454], [2.56, 7.689, 13.903], [10.219, 3.16, 13.348]]}, "structure_after_r2SCAN": {"cell_angstrom": [10.5, 10.5, 29.0], "elements": "O Si O Si O O O Si Si Si Si O O O O O O O Si O O O O O O O O Si Si O O O Si Si Si Si O O O O O Si O Si Si O O Si O O O Si Si Si O O Si O O O O O O O O O O Si Si O O Si O O O Hf Hf O O O O Hf Hf O O Hf O O O Hf Hf O Hf O O O O O O Hf Hf Hf O Hf Hf O O O O O O O O O Hf Hf Hf O O O O Hf Hf O O O Hf O O Hf O Hf Hf O Hf O O O O Hf O O O O Mg O O Th O Th Mg O O Th O O O Th O O Mg O Mg O", "tags": "00011100100010000111001100100010110000110000111000011111110011111011111012211122112222122111112111222211121111111112222122222211112121212212222211111111111111111111", "positions_angstrom": [[5.39, 8.342, 5.84], [2.246, 3.444, 5.924], [2.34, 6.485, 7.908], [3.595, 8.78, 11.017], [9.103, 5.231, 10.68], [7.903, 5.382, 15.528], [1.194, 2.421, 5.206], [0.856, 8.887, 6.422], [7.678, 4.715, 10.095], [4.861, 2.137, 6.538], [2.404, 6.354, 6.279], [0.125, 1.775, 7.531], [9.461, 9.938, 10.457], [1.341, 10.381, 5.985], [5.27, 7.155, 8.156], [6.27, 3.005, 6.55], [5.158, 4.375, 8.399], [3.194, 3.798, 9.946], [2.004, 1.063, 11.159], [7.677, 3.82, 13.389], [3.773, 2.955, 5.631], [7.704, 4.504, 8.434], [8.928, 1.339, 12.219], [7.869, 3.112, 10.883], [3.962, 6.274, 5.91], [1.108, 8.76, 8.02], [2.491, 8.044, 10.089], [6.443, 4.4, 7.403], [5.823, 9.786, 6.454], [7.312, 9.922, 5.865], [5.064, 8.57, 10.343], [1.628, 7.661, 5.684], [8.735, 2.948, 12.407], [6.648, 1.795, 10.962], [0.986, 2.712, 8.511], [5.941, 8.342, 9.011], [6.418, 5.698, 6.411], [5.719, 9.681, 8.082], [3.162, 10.378, 11.094], [0.823, 0.302, 12.022], [4.353, 1.982, 8.089], [0.433, 1.247, 6.028], [5.031, 0.62, 5.98], [8.786, 10.09, 6.417], [9.733, 10.461, 11.956], [2.806, 7.101, 15.689], [4.305, 1.39, 14.556], [1.553, 7.498, 8.921], [9.752, 8.802, 6.154], [9.444, 0.815, 5.566], [1.853, 4.984, 5.589], [2.68, 3.984, 11.502], [0.148, 5.153, 10.196], [7.635, 5.43, 13.915], [6.406, 1.531, 12.47], [2.43, 2.414, 11.994], [9.552, 7.806, 13.68], [8.737, 6.459, 13.24], [0.121, 3.906, 9.158], [8.699, 10.322, 8.033], [7.499, 8.447, 9.442], [6.129, 5.961, 13.647], [6.456, 5.48, 10.704], [0.361, 6.62, 9.545], [1.511, 1.646, 9.694], [2.088, 3.343, 7.523], [1.281, 4.838, 11.301], [8.183, 9.948, 9.491], [4.464, 3.171, 9.189], [7.162, 0.592, 10.028], [5.424, 2.572, 10.313], [5.295, 6.881, 6.554], [9.162, 8.125, 15.219], [7.798, 0.881, 23.276], [7.47, 9.631, 21.462], [5.055, 6.254, 19.199], [7.614, 0.963, 17.121], [1.83, 1.375, 16.141], [10.239, 0.886, 23.225], [4.942, 9.637, 21.266], [0.663, 7.835, 13.69], [1.83, 4.528, 17.834], [1.108, 4.381, 21.751], [2.547, 4.38, 23.278], [4.989, 7.885, 23.224], [8.944, 6.131, 22.851], [5.716, 4.348, 19.573], [7.798, 4.381, 23.28], [2.221, 2.631, 21.464], [9.877, 2.811, 19.197], [2.252, 7.74, 18.048], [6.505, 2.54, 17.881], [7.325, 4.212, 17.222], [6.33, 9.794, 17.607], [2.548, 0.88, 23.277], [2.236, 4.103, 15.785], [6.618, 0.578, 15.429], [0.881, 0.95, 19.482], [7.47, 2.632, 21.464], [3.693, 6.13, 22.852], [3.694, 9.629, 22.851], [6.358, 4.382, 21.753], [1.082, 9.55, 17.603], [2.374, 0.734, 18.07], [10.002, 9.693, 18.987], [2.22, 9.631, 21.463], [5.57, 8.183, 15.625], [3.776, 7.854, 12.343], [5.33, 3.791, 15.747], [0.888, 4.328, 19.652], [9.062, 9.992, 17.049], [3.64, 0.709, 19.581], [8.701, 4.434, 18.671], [3.706, 7.844, 19.42], [4.946, 2.376, 19.181], [1.107, 0.881, 21.752], [8.944, 2.631, 22.853], [10.239, 4.386, 23.222], [10.193, 2.638, 21.267], [6.132, 0.799, 19.695], [7.799, 7.881, 23.277], [1.108, 7.881, 21.749], [8.944, 9.631, 22.852], [2.548, 7.879, 23.276], [10.192, 9.64, 21.266], [10.192, 6.14, 21.266], [4.961, 9.603, 19.166], [3.498, 5.82, 17.919], [4.396, 1.17, 17.144], [4.691, 10.106, 15.727], [2.22, 6.13, 21.463], [3.657, 2.593, 15.918], [6.358, 7.881, 21.752], [0.362, 3.109, 17.481], [6.357, 0.88, 21.751], [6.214, 7.888, 19.568], [7.471, 6.13, 21.465], [10.239, 7.886, 23.222], [10.088, 1.053, 14.644], [3.693, 2.63, 22.853], [4.943, 2.637, 21.269], [4.988, 4.385, 23.224], [4.989, 0.882, 23.224], [4.942, 6.14, 21.268], [6.139, 2.104, 14.237], [6.22, 6.055, 17.447], [9.231, 9.243, 12.909], [0.663, 9.841, 15.291], [8.869, 1.097, 18.946], [7.624, 8.037, 16.911], [10.062, 6.319, 19.258], [3.56, 9.442, 17.516], [8.445, 2.734, 16.281], [4.667, 6.051, 15.55], [8.97, 7.956, 18.715], [3.683, 4.816, 12.417], [0.932, 8.046, 19.614], [0.082, 3.014, 15.209], [3.178, 2.968, 18.176], [0.843, 6.262, 17.69], [5.077, 6.112, 11.937], [2.856, 9.655, 14.771], [2.566, 7.875, 13.845], [10.116, 3.478, 12.99]]}, "run_times": ["melt and quench of 2 cells with the learned potential PET-MAD, 64 runs (164 atoms): 2,047 to 6,307 s each on 4 vCPUs (AMD EPYC, Intel Xeon).", "r²SCAN relaxation, 128 runs (164 atoms): 174 to 1,179 s each on 16 vCPUs (AMD EPYC, Intel Xeon).", "HSE06 single point, 4 runs (164 atoms): 700 to 747 s each on 16 vCPUs (AMD EPYC)."]}